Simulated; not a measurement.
{"formula": "CdAl4As4Se", "space_group": "R3m", "property": "a calculation that gave no result", "of": {"calculation": "a switching path"}, "method": {"name": "a switching path, for the crystal as relaxed in r²SCAN", "program": "The DFT code for the ground state"}, "notes": ["The remaining notes are on the crystal's structure and ground state.", "The gap in r²SCAN is typically 20 to 30% too narrow, by our tests."], "structure": {"cell": {"a": 4.05, "c": 50.354}, "sites": [["Cd", "3a", 0, 0, 0], ["Al", "3a", 0, 0, 0.1964], ["Al", "3a", 0, 0, 0.4], ["Al", "3a", 0, 0, 0.5944], ["Al", "3a", 0, 0, 0.7982], ["As", "3a", 0, 0, 0.0512], ["As", "3a", 0, 0, 0.2455], ["As", "3a", 0, 0, 0.4491], ["As", "3a", 0, 0, 0.8473], ["Se", "3a", 0, 0, 0.642]], "relaxed_in": "r²SCAN", "starting_structure": "a calculated one, made by putting other elements into a structure from the Materials Project or the Crystallography Open Database and relaxing it with the learned potential PET-OMat"}, "ground_state": {"method": "r²SCAN", "program": "dft", "energy_above_hull_meV_per_atom": 11, "magnetic_order": "none"}, "notes_on_the_results": {"notes": ["The polarisation would be the change from a reference, a non-polar structure halfway to the reversed crystal, and each one that DFT was given couldn't be relaxed, or changed too far as it relaxed. The search found only far references, which take a large shear, or a shift of over 1.2 Å for some atom or 0.56 Å as a root mean square. A real crystal may well not switch by so long a route."]}, "run_times": {"this_calculation": ["r²SCAN relaxation (10 atoms, 48 k-points, 18 steps): 40 s on 4 vCPUs (AMD EPYC).", "r²SCAN relaxation (10 atoms, 192 k-points, 7 steps): 14 s on 16 vCPUs (AMD EPYC).", "r²SCAN single point (10 atoms, 432 k-points): 10 s on 16 vCPUs (AMD EPYC).", "Together these used 9.1 vCPU-minutes."]}}